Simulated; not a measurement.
{"formula": "TaCrRh6", "space_group": "P4/mmm", "property": "magnetic moments under pressure", "method": {"name": "r²SCAN, from cells of slightly less and more volume with the shape and atoms relaxed, at 0 K", "program": "dft", "known_error": "In our tests of r²SCAN on three strongly magnetic metals, the net moment's fall with pressure was within 12% of the measured one in two of them, but three times too small in YFe₂, and in 29 crystals whose d ln m/d ln V was 1 or more, another meta-GGA found no magnetic order in half, and typically differed by a factor of two in the rest."}, "notes": ["The values leave out spin–orbit coupling.", "The remaining notes are on the crystal's structure and ground state.", "r²SCAN puts the magnetic metals Cr, Fe and Co too low in energy beside many of their compounds, so one that has been made can seem unstable, most of all where that element is among its competing phases.", "r²SCAN can give a metal moments that are too large, or that the real one lacks, and can choose the wrong order."], "structure": {"cell": {"a": 5.422, "c": 3.819}, "sites": [["Ta", "1a", 0, 0, 0], ["Cr", "1c", 0.5, 0.5, 0], ["Rh", "2f", 0, 0.5, 0], ["Rh", "4k", 0.2525, 0.2525, 0.5]], "relaxed_in": "r²SCAN", "starting_structure": "a calculated one from the Alexandria database"}, "values": {"log_moment_slope_with_log_volume": 1.36, "hydrostatic_bulk_modulus_GPa": 257}, "ground_state": {"method": "r²SCAN", "program": "dft", "energy_above_hull_meV_per_atom": 33, "magnetic_order": "antiferromagnetic"}, "notes_on_the_results": {"notes": ["With 2% less and more volume (steps of 0.02 in ln V), and the shape and atoms relaxed, in the same magnetic order, the pressure changes by +5.40 and −4.88 GPa, which is a bulk modulus of 257 GPa. Each 1% of volume changes a by 0.34% and c by 0.32%.", "The integral of the spin density's size, which is 0.44 μB per atom, changes by −2.76% when squeezed and by +2.66% when stretched, so d ln m/d ln V is 1.36."]}, "run_times": {"this_property": ["r²SCAN relaxation in a fixed cell, 5 runs (16 atoms, 400 k-points, spin-polarised): from 26 s (1 step) to 65 s (3 steps) on 16 vCPUs (Intel Xeon), summing to 4.3 min."]}}